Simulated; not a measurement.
{"series": "HfO2 with 4 La on cation sites, 2 X on cation sites and 2 anion vacancies, in a cell of 32 formula units, stress-free", "what_changes": "the element X", "about": "These values are gathered from the members' own records, and the series may have further members that aren't given here. A pair of members is compared in the methods that have both. The methods disagree on it if two put it in opposite orders, each by more than any stated margin, and it's otherwise too close to tell if one is within that margin. Signs are counted likewise. A percentage is null where the mean size is within the margin. Agreement between methods doesn't show that they're right.", "quantities": [{"quantity": "the monoclinic (P2₁/c) phase's energy over the polar phase's, in meV per formula unit", "methods_and_checks": ["DFT, from structures that the learned potential PET-MAD proposed. Each semilocal functional has its own relaxations, and any other method is a single point on those of r²SCAN+rVV10. The nearest checks against measurements follow, for r²SCAN+rVV10. The tetragonal phase's energy over the monoclinic's at 0 K, against the heats of that change in hot HfO2 and ZrO2: 28% too high on 2 values (mark 30%); the change is 98% off. This missed our marks. Whether the dopants with which one lab found a high remanent polarisation (Y, La, Sr, Ba, Nd, Sm and Er) favour polar over monoclinic HfO2, at 6.25%, more than those with a low one (Al, Ga, In, Mg, Co and Ni): 42 of 42 pairs go the right way. This met our marks. The order within either group wasn't tested. Which way HfO2's phases move with more Y, Sr, Ba, Mg or Ce, against experiment: 5 of 6 go the right way. This met our marks. The wrong one is Mg's."], "members": [{"member": "Si", "note": "Its own record lists a doubt. Of two searches for the stress-free monoclinic phase, before any neutral vacancy was added, the less distorted cell was kept, which lay 19% of the way to another phase or variant. The other, at 26%, was 3 meV per formula unit lower in r²SCAN+rVV10.", "r²SCAN+rVV10": 23.9, "r²SCAN": 8.1, "PBEsol": 3.1, "LDA": 15.4, "HSE06": -3.3}, {"member": "Ge", "note": "The polar phase isn't kept in LDA. Its own record lists a doubt. The cell that is listed as the polar phase is strongly distorted, and lies 35% of the way to the tetragonal phase. The cell that is listed as the monoclinic phase is strongly distorted, and lies 25% of the way to the polar phase.", "r²SCAN+rVV10": 8.9, "r²SCAN": -0.2, "PBEsol": -6.8, "HSE06": -8.2}, {"member": "Ce", "note": "Its own record lists a doubt. The cell that is listed as the polar phase is strongly distorted, and lies 35% of the way to the tetragonal phase.", "r²SCAN+rVV10": 40.3, "r²SCAN": 24.9, "PBEsol": 26.6, "LDA": 42.9, "HSE06": 18.2}, {"member": "Ti", "note": "Its own record lists a doubt. The cell that is listed as the polar phase is strongly distorted, and lies 31% of the way to the tetragonal phase.", "r²SCAN+rVV10": -2.3, "r²SCAN": -12.8, "PBEsol": -16.6, "LDA": -8.6, "HSE06": -21.7}], "agreement": {"margin": 2.0, "all methods": {"on_each_member's_sign": {"agree": 2, "disagree": 2}, "on_each_pair's_order": {"agree": 6, "disagree": 0}}, "r²SCAN against r²SCAN+rVV10": {"on_each_member's_sign": {"agree": 3, "disagree": 0, "too_close_to_tell": 1}, "on_each_pair's_order": {"agree": 6, "disagree": 0}, "mean_difference": -12.7, "mean_absolute_difference_as_percent_of_the_mean_size": 67.4, "mean_absolute_difference_in_changes_between_members_as_percent_of_their_mean_size": 17.5}, "PBEsol against r²SCAN+rVV10": {"on_each_member's_sign": {"agree": 3, "disagree": 1}, "on_each_pair's_order": {"agree": 6, "disagree": 0}, "mean_difference": -16.1, "mean_absolute_difference_as_percent_of_the_mean_size": 85.5, "mean_absolute_difference_in_changes_between_members_as_percent_of_their_mean_size": 15.9}, "HSE06 against r²SCAN+rVV10": {"on_each_member's_sign": {"agree": 2, "disagree": 2}, "on_each_pair's_order": {"agree": 6, "disagree": 0}, "mean_difference": -21.4, "mean_absolute_difference_as_percent_of_the_mean_size": 113.8, "mean_absolute_difference_in_changes_between_members_as_percent_of_their_mean_size": 23.1}, "LDA against r²SCAN+rVV10": {"on_each_member's_sign": {"agree": 3, "disagree": 0}, "on_each_pair's_order": {"agree": 3, "disagree": 0}, "mean_difference": -4.07, "mean_absolute_difference_as_percent_of_the_mean_size": 26.2, "mean_absolute_difference_in_changes_between_members_as_percent_of_their_mean_size": 26.1}}}, {"quantity": "the tetragonal (P4₂/nmc) phase's energy over the polar phase's, in meV per formula unit", "methods_and_checks": ["DFT, from structures that the learned potential PET-MAD proposed. Each semilocal functional has its own relaxations, and any other method is a single point on those of r²SCAN+rVV10. The nearest checks against measurements follow, for r²SCAN+rVV10. The tetragonal phase's energy over the monoclinic's at 0 K, against the heats of that change in hot HfO2 and ZrO2: 28% too high on 2 values (mark 30%); the change is 98% off. This missed our marks. Whether the dopants with which one lab found a high remanent polarisation (Y, La, Sr, Ba, Nd, Sm and Er) favour polar over monoclinic HfO2, at 6.25%, more than those with a low one (Al, Ga, In, Mg, Co and Ni): 42 of 42 pairs go the right way. This met our marks. The order within either group wasn't tested. Which way HfO2's phases move with more Y, Sr, Ba, Mg or Ce, against experiment: 5 of 6 go the right way. This met our marks. The wrong one is Mg's."], "members": [{"member": "Si", "note": "Its own record lists a doubt. The cell that is listed as tetragonal is so only on average. It has distorted with the cell's own period, and only 46% of the Hf and Zr that could have eight bonds keep them. An undistorted tetragonal phase would lie higher.", "r²SCAN+rVV10": -46.6, "r²SCAN": -45.2, "PBEsol": -49.7, "LDA": -57.2, "HSE06": -53.9}, {"member": "Ge", "note": "The polar phase isn't kept in LDA. Its own record lists a doubt. The cell that is listed as the polar phase is strongly distorted, and lies 35% of the way to the tetragonal phase. The cell that is listed as tetragonal is so only on average. It has distorted with the cell's own period, and only 21% of the Hf and Zr that could have eight bonds keep them. An undistorted tetragonal phase would lie higher.", "r²SCAN+rVV10": -44.3, "r²SCAN": -38.5, "PBEsol": -44.3, "HSE06": -44.2}, {"member": "Ce", "note": "Its own record lists a doubt. The cell that is listed as the polar phase is strongly distorted, and lies 35% of the way to the tetragonal phase. The cell that is listed as tetragonal is so only on average. It has distorted with the cell's own period, and only 36% of the Hf and Zr that could have eight bonds keep them. An undistorted tetragonal phase would lie higher.", "r²SCAN+rVV10": -5.9, "r²SCAN": -5.3, "PBEsol": -6.7, "LDA": -12.3, "HSE06": -3.7}, {"member": "Ti", "note": "Its own record lists a doubt. The cell that is listed as the polar phase is strongly distorted, and lies 31% of the way to the tetragonal phase. The cell that is listed as tetragonal is so only on average. It has distorted with the cell's own period, and only 31% of the Hf and Zr that could have eight bonds keep them. An undistorted tetragonal phase would lie higher.", "r²SCAN+rVV10": -21.3, "r²SCAN": -16.3, "PBEsol": -26.1, "LDA": -35.3, "HSE06": -22.4}], "agreement": {"margin": 2.0, "all methods": {"on_each_member's_sign": {"agree": 4, "disagree": 0}, "on_each_pair's_order": {"agree": 6, "disagree": 0}}, "r²SCAN against r²SCAN+rVV10": {"on_each_member's_sign": {"agree": 4, "disagree": 0}, "on_each_pair's_order": {"agree": 6, "disagree": 0}, "mean_difference": 3.2, "mean_absolute_difference_as_percent_of_the_mean_size": 10.8, "mean_absolute_difference_in_changes_between_members_as_percent_of_their_mean_size": 13.2}, "PBEsol against r²SCAN+rVV10": {"on_each_member's_sign": {"agree": 4, "disagree": 0}, "on_each_pair's_order": {"agree": 6, "disagree": 0}, "mean_difference": -2.18, "mean_absolute_difference_as_percent_of_the_mean_size": 7.4, "mean_absolute_difference_in_changes_between_members_as_percent_of_their_mean_size": 11.5}, "HSE06 against r²SCAN+rVV10": {"on_each_member's_sign": {"agree": 4, "disagree": 0}, "on_each_pair's_order": {"agree": 6, "disagree": 0}, "mean_difference": -1.53, "mean_absolute_difference_as_percent_of_the_mean_size": 9.1, "mean_absolute_difference_in_changes_between_members_as_percent_of_their_mean_size": 20.5}, "LDA against r²SCAN+rVV10": {"on_each_member's_sign": {"agree": 3, "disagree": 0}, "on_each_pair's_order": {"agree": 3, "disagree": 0}, "mean_difference": -10.3, "mean_absolute_difference_as_percent_of_the_mean_size": 42.0, "mean_absolute_difference_in_changes_between_members_as_percent_of_their_mean_size": 18.7}}}, {"quantity": "the polar phase's gap, in eV", "methods_and_checks": ["DFT, from structures that the learned potential PET-MAD proposed. Each semilocal functional has its own relaxations, and any other method is a single point on those of r²SCAN+rVV10. The gap counts a defect's level. The nearest checks against measurements follow. The HSE06 gap, against a film of Hf0.5Zr0.5O2: 6% too high on 1 value (mark 10%). This met our marks."], "members": [{"member": "Si", "r²SCAN+rVV10": 4.62, "r²SCAN": 4.66, "PBEsol": 4.09, "LDA": 4.05, "HSE06": 5.78}, {"member": "Ge", "note": "The polar phase isn't kept in LDA. Its own record lists a doubt. The cell that is listed as the polar phase is strongly distorted, and lies 35% of the way to the tetragonal phase.", "r²SCAN+rVV10": 4.27, "r²SCAN": 4.29, "PBEsol": 3.7, "HSE06": 5.41}, {"member": "Ce", "note": "Its own record lists a doubt. The cell that is listed as the polar phase is strongly distorted, and lies 35% of the way to the tetragonal phase.", "r²SCAN+rVV10": 1.93, "r²SCAN": 1.9, "PBEsol": 1.7, "LDA": 1.73, "HSE06": 3.4}, {"member": "Ti", "note": "Its own record lists a doubt. The cell that is listed as the polar phase is strongly distorted, and lies 31% of the way to the tetragonal phase.", "r²SCAN+rVV10": 3.3, "r²SCAN": 3.33, "PBEsol": 2.93, "LDA": 2.92, "HSE06": 4.58}], "agreement": {"margin": 0.03, "all methods": {"on_each_member's_sign": {"agree": 4, "disagree": 0}, "on_each_pair's_order": {"agree": 6, "disagree": 0}}, "r²SCAN against r²SCAN+rVV10": {"on_each_member's_sign": {"agree": 4, "disagree": 0}, "on_each_pair's_order": {"agree": 6, "disagree": 0}, "mean_difference": 0.015, "mean_absolute_difference_as_percent_of_the_mean_size": 0.8, "mean_absolute_difference_in_changes_between_members_as_percent_of_their_mean_size": 2.4}, "PBEsol against r²SCAN+rVV10": {"on_each_member's_sign": {"agree": 4, "disagree": 0}, "on_each_pair's_order": {"agree": 6, "disagree": 0}, "mean_difference": -0.425, "mean_absolute_difference_as_percent_of_the_mean_size": 12.0, "mean_absolute_difference_in_changes_between_members_as_percent_of_their_mean_size": 13.1}, "HSE06 against r²SCAN+rVV10": {"on_each_member's_sign": {"agree": 4, "disagree": 0}, "on_each_pair's_order": {"agree": 6, "disagree": 0}, "mean_difference": 1.26, "mean_absolute_difference_as_percent_of_the_mean_size": 35.8, "mean_absolute_difference_in_changes_between_members_as_percent_of_their_mean_size": 12.3}, "LDA against r²SCAN+rVV10": {"on_each_member's_sign": {"agree": 3, "disagree": 0}, "on_each_pair's_order": {"agree": 3, "disagree": 0}, "mean_difference": -0.383, "mean_absolute_difference_as_percent_of_the_mean_size": 11.7, "mean_absolute_difference_in_changes_between_members_as_percent_of_their_mean_size": 13.8}}}, {"quantity": "the barrier on the lowest free path found, in meV per formula unit", "methods_and_checks": ["DFT, from structures that the learned potential PET-MAD proposed. Each semilocal functional has its own relaxations, and any other method is a single point on those of r²SCAN+rVV10. A barrier is its top over the starting state, so it leaves out the larger climb from any lower structure on the way. On a free path the rows of atoms needn't reverse in step, so its barrier depends on the cell's size. The main method is r²SCAN+rVV10. The other methods have only the saddle that is highest in the main one. Barriers have no measured values. The nearest checks against measurements follow, for r²SCAN+rVV10. The steepest slope of a uniform reversal's energy against its polarisation, on the route where it's least, against the coercive fields along c of (111) HfO2 films with Ce, Y or Zr: 7.7 times as large on 5 values (mark 50%). This missed our marks. Films switch by nuclei and moving walls."], "members": [{"member": "Si", "note": "Its rows are in step at its top. Not every route had a reversed state to search towards. Its own record lists a doubt. In r²SCAN, PBEsol and LDA no saddle was found near the free path's top, so it has no value there.", "r²SCAN+rVV10": 52.2, "HSE06": 50.8}, {"member": "Ge", "note": "No value, for a reason that its own record gives."}, {"member": "Ce", "note": "Not every route had a reversed state to search towards. Its own record lists a doubt. The cell that is listed as the polar phase is strongly distorted, and lies 35% of the way to the tetragonal phase. In LDA no saddle was found near the free path's top, so it has no value there.", "r²SCAN+rVV10": 20.8, "r²SCAN": 19.9, "PBEsol": 17.6, "HSE06": 17.2}, {"member": "Ti", "note": "Its rows are in step at its top. Not every route had a reversed state to search towards. Its own record lists a doubt. The cell that is listed as the polar phase is strongly distorted, and lies 31% of the way to the tetragonal phase. In r²SCAN no saddle was found near the free path's top, so it has no value there.", "r²SCAN+rVV10": 19.3, "PBEsol": 17.2, "LDA": 14.3, "HSE06": 23.2}], "agreement": {"margin": 2.0, "all methods": {"on_each_member's_sign": {"agree": 3, "disagree": 0}, "on_each_pair's_order": {"agree": 2, "disagree": 0, "too_close_to_tell": 1}}, "HSE06 against r²SCAN+rVV10": {"on_each_member's_sign": {"agree": 3, "disagree": 0}, "on_each_pair's_order": {"agree": 2, "disagree": 0, "too_close_to_tell": 1}, "mean_difference": -0.367, "mean_absolute_difference_as_percent_of_the_mean_size": 9.6, "mean_absolute_difference_in_changes_between_members_as_percent_of_their_mean_size": 22.8}, "PBEsol against r²SCAN+rVV10": {"on_each_member's_sign": {"agree": 2, "disagree": 0}, "on_each_pair's_order": {"agree": 0, "disagree": 0, "too_close_to_tell": 1}, "mean_difference": -2.65, "mean_absolute_difference_as_percent_of_the_mean_size": 13.2, "mean_absolute_difference_in_changes_between_members_as_percent_of_their_mean_size": null}}}]}